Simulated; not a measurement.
{"material": "amorphous Ta₆₉Si₃₁ oxide", "family": "amorphous high-κ oxides", "design": {"base": "Ta", "second": "Si", "second_percent": 31, "third": null, "third_percent": 0, "fourth": null, "fourth_percent": 0, "nitrogen": 0}, "nominal_atomic_percent": {"O": 70.1, "Si": 9.27, "Ta": 20.63}, "method": "The learned potential PET-MAD-S 1.6 cooled 6 melts of about 97 atoms (starting temperature 4200 to 4500 K) at 92 to 99 K/ps, with its pressure corrected to DFT's, to 45% of their starting temperature, and then to 300 K in a few ps. r²SCAN+rVV10 then relaxed each glass's atoms and volume at 0 K. Springs kept the hot anions from pairing. So fast a quench leaves more disorder than a real glass has, and the composition may really crystallise or unmix. VASP then calculated the cells in r²SCAN+rVV10 at one k-point, without spin. A cell counts as relaxed if no force is over 0.15 eV/Å. A learned potential proposes how the ions follow a strain or a field, and directions in which it slides are pinned. That can leave one cell's modulus a fifth too high. The moduli are Voigt's averages, an upper bound. Neighbours are counted within 1.32 times the cation's usual distance to its three nearest anions, and their means are over the cations. The mean bond length averages each kind of bond's median. The formation energy is from the elements' crystals and molecules, whose runs had their own cutoff and k-meshes, with no correction. The electrons' responses are plain r²SCAN's. The spectrum is of independent electrons on a finer mesh, with the empty bands raised by HSE06's shift. Tauc's line is fitted where α is 30,000 to 200,000 per cm, and no gap is given where it ends well below the cells' lowest transitions. The index is at 633 nm, from ε∞ in a finite field, with that spectrum's dispersion.", "check_against_measurements": {"summary": "Against measurements on dense films and bulk glasses of oxides and oxynitrides, this method's mean error, and its root-mean-square error in a change, were: density 1% low and 5% (45 cases); Young's modulus 18% low and 21% (29 cases); index 1% high and 3% (34 cases); dielectric constant κ 3% low and 37% (76 cases); Tauc gap 13% low and 23% (31 cases, and 1 with no value). Over amorphous materials of all sorts, they were 1% high and 2% for 50 bond lengths, and 1% high and 13% for 53 coordination numbers. No formation energy or thermal conductivity was compared.", "properties": {"density": {"bar": "met", "least_change_taken_as_resolved": "12%"}, "Young's modulus": {"bar": "missed, with an error in a change of 21% (23% among films), against a bar of 11% and 64% for predicting no change", "least_change_taken_as_resolved": "26%"}, "refractive index": {"bar": "missed, with an error in a change of 4.1% among films, against a bar of 3.5% and 19% for predicting no change", "least_change_taken_as_resolved": "7%"}, "dielectric constant κ": {"bar": "missed, with an error in a change of 37% (45% among films), against a bar of 15% and 90% for predicting no change", "least_change_taken_as_resolved": "57%"}, "Tauc gap": {"bar": "missed, with an error in a change of 23%, against a bar of 9% and 39% for predicting no change", "least_change_taken_as_resolved": "26%"}, "mean bond length": {"bar": "missed, with an error in a change of 2.7% among films, against a bar of 2% and 22% for predicting no change", "least_change_taken_as_resolved": "4%"}, "mean coordination number": {"bar": "missed, with an error in a change of 13% (15% among films), against a bar of 10% and 69% for predicting no change", "least_change_taken_as_resolved": "17%"}}}, "density_g_per_cm3": {"mean": 5.957, "standard_error": 0.063, "cells": 6}, "youngs_modulus_gpa": {"mean": 84.691, "standard_error": 3.914, "cells": 6}, "refractive_index": {"mean": 1.913, "standard_error": 0.014, "cells": 4}, "static_dielectric_constant": {"mean": 13.049, "standard_error": 0.479, "cells": 4}, "tauc_gap_ev": {"mean": 4.908, "standard_error": 0.028, "cells": 4}, "mean_coordination": {"mean": 5.092, "standard_error": 0.033, "cells": 6}, "mean_bond_length_angstrom": {"mean": 1.862, "standard_error": 0.002, "cells": 6}, "formation_energy_ev_per_atom": {"mean": -3.001, "standard_error": 0.007, "cells": 6}, "reuss_lower_bound_on_youngs_modulus_gpa": 67.961, "neighbours": {"O": {"Si": {"number": 0.529, "median_distance_angstrom": 1.621}, "Ta": {"number": 1.642, "median_distance_angstrom": 1.94}}, "Si": {"O": {"number": 4.0, "median_distance_angstrom": 1.621}}, "Ta": {"O": {"number": 5.583, "median_distance_angstrom": 1.94}}}, "spectrum": {"note": "Near and below the gap it includes the defect states that so fast a quench leaves.", "photon_energy_ev": [3.9, 4.4, 4.9, 5.4, 5.9, 6.4, 6.9, 7.4, 7.9], "epsilon_2": [0.0, 0.0, 0.043, 0.702, 2.418, 3.883, 4.225, 3.985, 3.587]}, "notes_on_the_results": {"remarks": ["HSE06's highest filled and lowest empty levels at Γ, which may be a defect's, lie 4.94, 4.80, 4.91, 4.82 eV apart in the cells. It puts the six levels on each side of the gap 1.08 eV further apart, on average, than r²SCAN does.", "Tauc's line is fitted to the cells' mean r²SCAN spectrum of independent electrons, raised by that much, where α is 30,000 to 200,000 cm⁻¹. α first reaches 10,000 cm⁻¹ at 5.00 eV and 100,000 cm⁻¹ at 5.50 eV.", "The cells' own indices are 1.942, 1.879, 1.925, 1.904, and those cells' mean density is 5.906 g/cm³."]}, "run_times": ["melt and quench on the learned potential PET-MAD-S 1.6 (with VASP's single points, to correct its pressure), 6 runs (97 atoms): 3,244 to 5,644 s each on 4 vCPUs (Intel Xeon).", "r²SCAN+rVV10 relaxation in VASP, 6 runs (97 atoms): 358 to 1,249 s each on 16 vCPUs (AMD EPYC, Intel Xeon).", "r²SCAN response to a field in VASP, 4 runs (97 atoms): 1,051 to 2,048 s each on 16 vCPUs (AMD EPYC, Intel Xeon).", "r²SCAN+rVV10 force constants in VASP, 4 runs (97 atoms): 510 to 907 s each on 16 vCPUs (AMD EPYC, Intel Xeon).", "r²SCAN+rVV10 elastic constants in VASP, 6 runs (97 atoms): 760 to 1,517 s each on 16 vCPUs (AMD EPYC, Intel Xeon).", "HSE06 levels in VASP, 4 runs (97 atoms): 183 to 282 s each on 16 vCPUs (AMD EPYC, Intel Xeon).", "r²SCAN optical spectrum in VASP, 4 runs (97 atoms): 427 to 927 s each on 16 vCPUs (AMD EPYC, Intel Xeon).", "r²SCAN response to a field in VASP (again, by damped steps, as the Born charges had missed their sum rule), 2 runs (97 atoms): 2,584 to 3,158 s each on 16 vCPUs (AMD EPYC)."]}